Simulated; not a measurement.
{"formula": "Fe2CuAl2", "space_group": "R-3m", "property": "magnetocrystalline anisotropy and orbital moments", "method": {"name": "r²SCAN with spin–orbit coupling, in the projected form, by second variation, summed by tetrahedra", "program": "dft", "known_error": "On 20 ferromagnetic metals in our tests, given their measured structures and orders, it had the measured easy direction for 16 and the anisotropy constant within a factor of two for 10, but another order can reverse its sign. r²SCAN has no unique form for spins that can tilt. On 60 random magnets with small cells, in the DFT code but with smearing, older PAW data and coarser k-meshes, the spin–orbit part in its multicollinear form, which we trust less, differed from the projected form's by a median of 21%, and had the other sign for 6. In the projected form, second variation came within 10% of self-consistent runs for 56 of the 58 of those that had both."}, "notes": ["The anisotropy is for 0 K, and includes the dipolar energy. We haven't tested the orbital moments against measurements.", "The remaining notes are on the crystal's structure and ground state.", "r²SCAN puts the magnetic metals Cr, Fe and Co too low in energy beside many of their compounds, so one that has been made can seem unstable, most of all where that element is among its competing phases.", "r²SCAN can give a metal moments that are too large, or that the real one lacks, and can choose the wrong order."], "values": {"anisotropy_constant_MJ_per_m3": -0.012, "anisotropy_energy_meV_per_magnetic_atom": -0.0024, "easy_plane_at_right_angles_to": "c", "direction_is_clear_of_the_k_point_error": true, "orbital_moments_μB": {"spins along c": {"Fe": 0.047, "Al": -0.003}, "spins along a": {"Fe": 0.047, "Al": -0.001}}}, "structure": {"cell": {"a": 4.086, "c": 13.001}, "sites": [["Fe", "6c", 0, 0, 0.193], ["Cu", "3a", 0, 0, 0], ["Al", "6c", 0, 0, 0.3977]], "relaxed_in": "r²SCAN", "starting_structure": "a calculated one from the Alexandria database"}, "ground_state": {"method": "r²SCAN", "program": "dft", "energy_above_hull_meV_per_atom": 43, "magnetic_order": "antiferromagnetic"}, "notes_on_the_results": {"notes": ["In the calculated order, spins are parallel out to 4.09 Å, and opposed in all of the Fe–Fe pairs at 4.34 Å and in none at 4.77 Å. The real crystal's pattern can be another.", "Spin–orbit coupling is added to the collinear state by second variation. In r²SCAN the spin moments within atomic spheres are Fe ±2.48 μB.", "The spins lie in the plane at right angles to c. Along c they cost 0.0024 meV per magnetic atom more, so K = −0.0121 MJ/m³, to within about 0.0026 from the k-points and how they are summed.", "In meV per magnetic atom, the energy along a less that along c is made of +0.091 from spin–orbit coupling in second variation with smearing, +0.001 from removing the smearing and −0.094 from the dipolar fields between the atoms (without a sample's shape). Half the change in each element's spin–orbit energy is Fe +0.089, Cu +0.000, Al +0.000. That splits what two elements cause together equally between them, and would add up to the first part if second order were exact.", "Orbital moments are means over a site's atoms, projected on orthogonalised (Löwdin) atomic orbitals, in second variation, and positive where parallel to the atom's spin.", "The dipolar part is summed over the spin density of the run without spin–orbit coupling. It leaves out each atom's field on itself, taking an atom to be all the points that lie nearest to it.", "In its projected form, r²SCAN sees the spin density only along the direction that is being tested, so a tilt of the spins away from that direction has no exchange field.", "The finest k-mesh has 3,136 points. The directions' energies are summed on it by tetrahedra, which have no smearing but converge more slowly with the k-mesh. The density, the spin and orbital moments and the elements' shares have a Gaussian smearing of 0.1 eV. The PAW data and the cutoff, of 561 eV, are the defaults of the DFT code."]}, "run_times": {"this_property": ["r²SCAN single point (10 atoms, 392 k-points, spin-polarised): 25 s on 4 vCPUs (Intel Xeon).", "NumPy and SciPy, dipolar sum over the spin density: 8 s on 4 vCPUs (Intel Xeon).", "r²SCAN single point with force-theorem magnetic anisotropy, continued from the converged state, 2 runs (10 atoms, 392 k-points, spin-polarised): 54 s and 3.4 min (3,136-point k-mesh for the non-self-consistent bands) on 4 vCPUs (Intel Xeon).", "Together these used 20 vCPU-minutes."]}}